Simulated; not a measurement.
{"formula": "TiGeMoO6", "space_group": "P-31c", "property": "electric field gradients and quadrupole couplings", "method": {"name": "r²SCAN+U (U = 1.4 eV on Ti and 2.7 eV on Mo)", "program": "dft", "known_error": "In our tests on 74 crystals, none a known magnet or with a U, 83 quadrupole couplings lay typically 10% from the measured ones, but small ones can be far off, and in four salts with nearly degenerate d orbitals Fe's Mössbauer splittings were mostly 1.6 to 3 times too large."}, "notes": ["The gradients are for atoms at rest. Vzz is the tensor's principal value of largest size. A coupling is the size of eQVzz/h, for the isotope's tabulated quadrupole moment Q (Stone, IAEA, INDC(NDS)-0833, 2021).", "The gradients are those of the magnetic state, whose order, uneven filling of the orbitals or slight distortion can give a site a gradient or an asymmetry that the structure's symmetry forbids. Where it makes a site's atoms differ, the largest is given. An NQR line leaves out the hyperfine field of that order, which would split it.", "The remaining notes are on the crystal's structure and ground state.", "The gap in r²SCAN+U may be too narrow, but a U on Mo or W can also open a gap in a crystal that is really a metal.", "r²SCAN+U can choose the wrong magnetic order, or give one to a crystal that really has none."], "caution": "The crystal's structure or ground state is in some doubt; see the notes after the results.", "structure": {"cell": {"a": 4.93, "c": 8.86}, "sites": [["Ti", "2c", "1/3", "2/3", 0.25], ["Ge", "2d", "2/3", "1/3", 0.25], ["Mo", "2b", 0, 0, 0], ["O", "12i", 0.01, 0.3471, 0.6334]], "relaxed_in": "r²SCAN+U (U = 1.4 eV on Ti and 2.7 eV on Mo)", "starting_structure": "a calculated one from the Alexandria database"}, "values": {"sites": {"Ti": {"Vzz_1e21_V_per_m2": 2.23, "asymmetry": 0.02, "Vzz_axis": "along c", "isotope": "49Ti", "quadrupole_coupling_size_MHz": 13.3, "highest_NQR_line_MHz": 2.86}, "Ge": {"Vzz_1e21_V_per_m2": 0.64, "asymmetry": 0.02, "isotope": "73Ge", "quadrupole_coupling_size_MHz": 3.03, "highest_NQR_line_MHz": 0.504}, "Mo": {"Vzz_1e21_V_per_m2": 15.2, "asymmetry": 0.01, "isotope": "95Mo", "quadrupole_coupling_size_MHz": 8.07, "highest_NQR_line_MHz": 2.42}, "O": {"Vzz_1e21_V_per_m2": 6.67, "asymmetry": 0.7, "isotope": "17O", "quadrupole_coupling_size_MHz": 4.13, "highest_NQR_line_MHz": 1.15}}}, "ground_state": {"method": "r²SCAN+U", "program": "dft", "energy_above_hull_meV_per_atom": 80, "magnetic_order": "antiferromagnetic"}, "notes_on_the_results": {"notes": ["The remaining notes are on the crystal's structure and ground state.", "The electrons with a U may settle in several states, and this is the lowest that a search found in this cell."]}, "run_times": {"this_property": ["r²SCAN+U single point with electric field gradients (36 atoms, 160 k-points, spin-polarised): 58 s on 16 vCPUs (AMD EPYC)."]}}